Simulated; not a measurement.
{"formula": "Rb2NiF4", "space_group": "I4/mmm", "property": "phonon spectrum", "method": {"name": "harmonic phonons by finite displacements in r²SCAN+U", "program": "The DFT code for the forces and phonopy 4.13 for the interpolation, with our own scripts for the force constants and sums", "known_error": "In our tests of r²SCAN on magnetic insulators, mostly with a U, the highest optical frequency at Γ, without any longitudinal shift, was typically 1% from the measured one and at worst 35% (17 crystals), and the entropy, which lacks the spins' part, up to 22% too low (4)."}, "notes": ["The force constants are from frozen waves at 8 distinct wavevectors, on a superlattice that is at least 11 Å across.", "Its magnetic state has less symmetry than its space group, as has any distortion that comes with it, which can split modes, and where it makes two kinds of one named point, the softer is listed.", "The LO–TO splitting is from Born charges and ε∞ found by perturbation theory with PBEsol+U, on the crystal as relaxed in PBEsol+U, with a U of 6.2 eV on Ni, so the longitudinal modes and the highest frequency are less sure than the rest.", "The optical frequencies at Γ are without the shift of the longitudinal modes.", "The sums over the modes are given whether or not the crystal survives to each temperature, and leave out anharmonicity, thermal expansion and the spins' part.", "An instability between the calculated wavevectors could be missed, as could a weak one to a uniform strain.", "The Debye temperature is that of a Debye spectrum with the same mean frequency, and can lie far from the usual one, which rests on the sound waves.", "The dispersion's lines are in the reciprocal axes of the conventional cell, and run from Γ up to the wave that doubles the primitive cell. A point with * is interpolated, which is least sure for the lowest branches, and can make a real mode imaginary. At ζ = 0 the longitudinal modes have their shift for that direction. The moments make some equivalent directions unlike. Each line is only one of those, and its indices don't say which.", "Wavevectors q are in the reciprocal axes of the conventional cell.", "The remaining notes are on the crystal's structure and ground state.", "In our tests on five chlorides and bromides, the gap in r²SCAN with a U was up to 1.5 eV too narrow. We have tested no fluoride, whose gap may be several eV too narrow.", "r²SCAN+U can choose the wrong magnetic order, or give one to a crystal that really has none."], "structure": {"cell": {"a": 4.09, "c": 13.699}, "sites": [["Rb", "4e", 0, 0, 0.3535], ["Ni", "2a", 0, 0, 0], ["F", "4c", 0, 0.5, 0], ["F", "4e", 0, 0, 0.1462]], "relaxed_in": "r²SCAN+U (U = 2.4 eV on Ni)", "starting_structure": "a calculated one from the Materials Project"}, "values": {"has_imaginary_modes": false, "highest_frequency_cm-1": 480, "optical_frequencies_at_gamma_cm-1": [80, 80, 121, 121, 122, 134, 184, 184, 195, 195, 219, 243, 243, 285, 360, 375, 389, 389], "highest_longitudinal_frequency_at_gamma_cm-1": 445, "frequencies_at_zone_boundary_cm-1": {"q = (0, 0, 1)": [28, 28, 72, 72, 79, 114, 122, 122, 137, 182, 182, 197, 197, 219, 242, 242, 289, 381, 389, 389, 434], "q = (1/2, 0, 1/2)": [79, 83, 85, 88, 94, 119, 120, 144, 147, 186, 196, 207, 209, 221, 250, 266, 306, 316, 382, 387, 444], "q = (1/2, 1/2, 0)": [87, 90, 92, 99, 101, 103, 133, 138, 139, 172, 183, 187, 245, 246, 266, 277, 277, 299, 323, 377, 480]}, "dispersion_cm-1": {"(ζ, 0, 0)": {"ζ = 0": [0, 0, 0, 80, 80, 121, 122, 134, 137, 184, 184, 195, 200, 219, 243, 285, 293, 360, 375, 389, 442], "ζ = 1/4*": [43, 52, 82, 83, 88, 109, 121, 140, 167, 175, 186, 198, 204, 233, 234, 278, 292, 341, 375, 388, 449], "ζ = 1/2*": [79, 83, 83, 92, 94, 119, 120, 143, 148, 186, 196, 207, 209, 221, 250, 268, 296, 324, 381, 387, 444], "ζ = 3/4*": [58, 64, 76, 77, 105, 112, 122, 128, 158, 172, 183, 201, 204, 234, 235, 278, 281, 319, 388, 405, 446], "ζ = 1": [28, 28, 72, 72, 79, 114, 122, 122, 137, 182, 182, 197, 197, 219, 242, 242, 289, 381, 389, 389, 434]}, "(ζ, ζ, 0)": {"ζ = 0": [0, 0, 0, 80, 80, 121, 122, 134, 137, 184, 184, 195, 200, 219, 243, 285, 293, 360, 375, 389, 442], "ζ = 1/8*": [27, 37, 63, 83, 84, 112, 132, 137, 151, 174, 185, 193, 206, 226, 242, 281, 291, 348, 375, 381, 454], "ζ = 1/4*": [59, 64, 87, 93, 99, 105, 139, 153, 158, 173, 182, 184, 222, 237, 249, 270, 286, 329, 360, 376, 470], "ζ = 3/8*": [81, 84, 90, 97, 100, 108, 135, 144, 151, 176, 178, 186, 244, 247, 254, 266, 280, 311, 336, 377, 478], "ζ = 1/2": [87, 90, 92, 99, 101, 103, 133, 138, 139, 172, 183, 187, 245, 246, 266, 277, 277, 299, 323, 377, 480]}, "(0, 0, ζ)": {"ζ = 0": [0, 0, 0, 80, 80, 121, 121, 122, 164, 184, 184, 195, 195, 219, 243, 243, 291, 360, 389, 389, 445], "ζ = 1/4*": [10, 10, 26, 79, 79, 121, 121, 121, 161, 183, 183, 195, 195, 219, 243, 243, 290, 363, 389, 389, 444], "ζ = 1/2*": [19, 19, 50, 76, 76, 118, 122, 122, 153, 183, 183, 196, 196, 219, 242, 242, 289, 370, 389, 389, 440], "ζ = 3/4*": [25, 26, 70, 73, 73, 115, 122, 122, 143, 182, 182, 197, 197, 219, 242, 242, 289, 378, 389, 389, 436], "ζ = 1": [28, 28, 72, 72, 79, 114, 122, 122, 137, 182, 182, 197, 197, 219, 242, 242, 289, 381, 389, 389, 434]}}, "density_of_states": {"bin_width_cm-1": 25, "percent_of_modes": [0, 1, 4, 16, 8, 10, 6, 11, 4, 9, 5, 5, 4, 2, 2, 6, 1, 1, 3, 1]}, "mean_frequency_cm-1": 204, "mean_frequency_by_element_cm-1": {"Rb": 96, "Ni": 230, "F": 252}, "debye_temperature_of_the_mean_frequency_K": 391, "widest_gap_cm-1": 0, "zero_point_energy_meV_per_atom": 37.9, "vibrational_free_energy_meV_per_atom": {"50 K": 37, "100 K": 34, "200 K": 17, "298 K": -9, "600 K": -133, "1000 K": -356}, "vibrational_entropy_J_per_K_mol_atoms": {"50 K": 3.0, "100 K": 9.8, "200 K": 21.8, "298 K": 30.5, "600 K": 47.0, "1000 K": 59.5}, "isochoric_heat_capacity_J_per_K_mol_atoms": {"50 K": 6.2, "100 K": 13.7, "200 K": 20.4, "298 K": 22.6, "600 K": 24.3, "1000 K": 24.7}, "isochoric_specific_heat_at_298_K_J_per_g_K": 0.518, "mean_on_site_force_constant_N_per_m": {"Rb": 51, "Ni": 219, "F": 82}, "rms_displacement_along_one_axis_at_298_K_Å": {"Rb": 0.114, "Ni": 0.085, "F": 0.114}, "rms_displacement_along_one_axis_at_0_K_Å": {"Rb": 0.048, "Ni": 0.041, "F": 0.065}, "rms_displacement_by_axis_at_298_K_Å": {"Rb": {"c": 0.111, "perpendicular to c": 0.115}, "Ni": {"c": 0.091, "perpendicular to c": 0.081}, "F": {"c": 0.113, "perpendicular to c": 0.114}}}, "ground_state": {"method": "r²SCAN+U", "program": "dft", "energy_above_hull_meV_per_atom": 0, "magnetic_order": "antiferromagnetic"}, "notes_on_the_results": {"notes": ["The zone's boundary is listed only where a wave doubles the cell. The softest mode there has 53% of its kinetic energy on Rb, 26% on F and 21% on Ni, and moves the atoms mostly perpendicular to c.", "The spectrum has no gap wider than 6 cm⁻¹.", "The forces are those of its calculated antiferromagnetic order at 0 K."]}, "run_times": {"this_property": ["r²SCAN+U single point (14 atoms, 48 k-points, spin-polarised): 25 s on 4 vCPUs (AMD EPYC).", "r²SCAN+U single point, 51 runs (spin-polarised): from 8 s (14 atoms, 48 k-points) to 33 s (28 atoms, 24 k-points) on 16 vCPUs (AMD EPYC), summing to 17 min.", "PBEsol+U single point, 2 runs (14 atoms, spin-polarised): 9 s (36 k-points) and 18 s (200 k-points) on 4 vCPUs (AMD EPYC).", "PBEsol+U relaxation (14 atoms, 36 k-points, spin-polarised, 5 steps): 11 s on 4 vCPUs (AMD EPYC).", "PBEsol+U single point with band energies, 2 runs (14 atoms, 200 k-points, spin-polarised): 11 s (bands at 44 k-points) and 14 s (bands at 74 k-points) on 16 vCPUs (AMD EPYC).", "PBEsol+U single point with band energies (14 atoms, 200 k-points, bands at 11 k-points, spin-polarised): 20 s on 4 vCPUs (AMD EPYC).", "PBEsol+U DFPT permittivity and Born charges with their ground state (14 atoms, 36 k-points, further k-points of its own for the field's response, spin-polarised): 18 s on 16 vCPUs (AMD EPYC).", "phonopy, phonon spectrum and thermal properties from given force constants (7 atoms): 3 s on 4 vCPUs (AMD EPYC).", "phonopy, phonon density of states from given force constants (7 atoms): 2 s on 4 vCPUs (AMD EPYC).", "phonopy, phonon dispersion from given force constants (7 atoms): 2 s on 4 vCPUs (AMD EPYC).", "Together these used 4.9 vCPU-hours."]}}